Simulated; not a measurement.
{"formula": "La2C2Bi", "space_group": "C2/c", "property": "relaxed structure and formation energy", "method": {"name": "r²SCAN", "program": "dft", "known_error": "On compounds other than oxides and halides in our tests, it missed measured formation enthalpies by 0.06 eV per atom and volumes by 1.6% on average. Its competing phases and elements may have used any of our builds. Put on one zero, their energies agreed within 0.13 meV per atom in nine of ten, but about one magnetic run in fifty ended in another state."}, "notes": ["A learned potential took the relaxation's first steps, and DFT finished it. No distortion of lower symmetry was looked for, except any that an order of spins or orbitals brings, so the crystal may be unstable against one.", "The values with spin–orbit coupling rest on a further run, with no atom moved. All the others leave it out.", "The hull is built from a list of measured and predicted phases of these elements, in the same method. Most of those were relaxed by a learned potential and then loosely by DFT, which in a few left the potential's cell as it was.", "Without spin–orbit coupling, which lowers free atoms of Tl, Pb, Bi and Po, the cohesive energy is too high.", "The states at the Fermi level are averaged over about 0.1 eV.", "Our list of phases has no other structure of this formula, so none was compared."], "values": {"formation_energy_eV_per_atom": -0.626, "energy_above_hull_meV_per_atom": 93, "cohesive_energy_eV_per_atom": 5.7, "band_gap_eV": 0.0, "states_at_fermi_level_per_eV_per_atom": 0.46, "unenhanced_sommerfeld_coefficient_mJ_per_K2_per_mol_of_atoms": 1.08, "density_g_per_cm3": 6.78, "volume_Å3_per_atom": 25.01, "magnetic_order": "none", "formation_energy_with_spin_orbit_eV_per_atom": -0.624, "band_gap_with_spin_orbit_eV": 0.0, "states_at_fermi_level_with_spin_orbit_per_eV_per_atom": 0.51, "dimensions_of_bonding": 3, "is_polar": false, "nearest_neighbours_Å": {"C–C": 1.29, "La–C": 2.62, "La–Bi": 3.28}, "neighbours": {"La": "4 C at 2.62 to 2.96 Å, 3 Bi (1 at 3.28, 1 at 3.30 and 1 at 3.33 Å) and 2 La at 4.00 Å [1 more C at 3.37 Å]", "C": "1 C at 1.29 Å and 4 La at 2.62 to 2.96 Å", "Bi": "6 La (2 at 3.28, 2 at 3.30 and 2 at 3.33 Å) [octahedron, angles 82 to 98°]"}, "lowest_mixture_of_other_formulas": [{"formula": "LaC2", "space_group": "C2/c", "share_of_atoms": 0.6, "formation_energy_eV_per_atom": -0.324, "structure_is_from": "Alexandria"}, {"formula": "LaBi", "space_group": "Fm-3m", "share_of_atoms": 0.4, "formation_energy_eV_per_atom": -1.312, "structure_is_from": "the Materials Project"}], "energy_above_that_mixture_meV_per_atom": 93}, "structure": {"cell": {"a": 14.539, "b": 4.477, "c": 7.864, "beta": 102.29}, "sites": [["La", "8f", 0.1418, 0.1939, 0.1295], ["C", "8f", 0.2385, 0.3538, 0.5481], ["Bi", "4e", 0, 0.7003, 0.25]], "relaxed_in": "r²SCAN", "before_relaxation": {"source": "a calculated one from the Alexandria database", "space_group": "C2/c", "cell": {"a": 14.58, "b": 4.477, "c": 7.819, "beta": 102.16}, "sites": [["La", "8f", 0.1432, 0.1918, 0.1304], ["C", "8f", 0.2379, 0.3557, 0.5476], ["Bi", "4e", 0, 0.698, 0.25]]}}, "notes_on_the_results": {"notes": ["Through its 4 C, La shares edges with 4 La, and corners with 4 La (La–C–La 99 to 106°). That count leaves out Bi.", "The formation energy is relative to double hcp La, graphite and rhombohedral Bi.", "The LaC₂ in the mixture lies 2 meV per atom below a measured form, which is in space group I4/mmm (COD 4124622).", "No lower state came from starting with parallel or opposed spins."]}, "run_times": {"relaxation_and_ground_state": ["The learned potential PET-MAD, first guess at the structure, which DFT may not use (10 atoms): 15 s on 4 vCPUs (AMD EPYC).", "r²SCAN single point, 2 runs (10 atoms): 12 s (36 k-points, spin-polarised) and 27 s (128 k-points, light settings) on 4 vCPUs.", "r²SCAN single point, 9 runs: from 8 s to 25 s (both of those: 10 atoms, 128 k-points, spin-polarised, light settings) on 16 vCPUs, summing to 1.8 min.", "r²SCAN relaxation (10 atoms, 160 k-points, 9 steps): 15 s on 16 vCPUs (AMD EPYC).", "r²SCAN single point with band energies (10 atoms, 200 k-points, bands at 282 k-points): 19 s on 16 vCPUs (AMD EPYC).", "r²SCAN single point with density of states (10 atoms, 80 k-points, 640-point k-mesh for the density of states): 13 s on 16 vCPUs (AMD EPYC).", "r²SCAN+SOC single point with density of states (10 atoms, 80 k-points, 640-point k-mesh for the density of states): 29 s on 16 vCPUs (AMD EPYC).", "Together these used 53 vCPU-minutes."]}}